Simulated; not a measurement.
{"formula": "MgBeS2", "space_group": "Cm", "property": "infrared spectrum", "method": {"name": "r²SCAN, from the harmonic vibrations at Γ and the Born charges", "program": "dft", "known_error": "In our tests of r²SCAN on 200 measured infrared and Raman lines of 41 crystals, half of the frequencies were within 1.6% and nine in ten within 7%, soft ones worst, but no intensity was compared with a measurement."}, "notes": ["By symmetry, the optical modes are 14A′ + 7A″, seen in both Raman and infrared spectra.", "Only a few kinds of bond are examined in naming a mode's motion, so it may also stretch others.", "The lines are at their harmonic, transverse frequencies. Stability away from Γ wasn't calculated. Intensities are areas, averaged over directions and for a mole of the formula as it's written. A relative one has the largest as 100. Brackets give the direction of the field that is absorbed. Only the main shares of the kinetic energy are given.", "The remaining notes are on the crystal's structure and ground state.", "The gap in r²SCAN is typically 20 to 30% too narrow, by our tests."], "values": {"infrared_active_lines": 21, "strongest_line_cm-1": 422, "its_intensity_km_per_mol": 582, "total_intensity_km_per_mol": 2124, "highest_polar_longitudinal_frequency_cm-1": 601, "lines": [{"frequency_cm-1": 94, "symmetry": "A″ (∥ b)", "relative_intensity": 0, "raman_active": true, "kinetic_energy": "S 55%, Mg 43%"}, {"frequency_cm-1": 117, "symmetry": "A′ (⊥ b)", "relative_intensity": 0, "raman_active": true, "kinetic_energy": "S 62%, Mg 32%"}, {"frequency_cm-1": 151, "symmetry": "A″ (∥ b)", "relative_intensity": 2, "raman_active": true, "kinetic_energy": "S 65%, Mg 26%"}, {"frequency_cm-1": 180, "symmetry": "A″ (∥ b)", "relative_intensity": 0, "raman_active": true, "kinetic_energy": "S 78%, Be 18%"}, {"frequency_cm-1": 192, "symmetry": "A′ (⊥ b)", "relative_intensity": 0, "raman_active": true, "kinetic_energy": "S 57%, Mg 38%"}, {"frequency_cm-1": 207, "symmetry": "A′ (⊥ b)", "relative_intensity": 3, "raman_active": true, "kinetic_energy": "S 63%, Mg 25%"}, {"frequency_cm-1": 290, "symmetry": "A′ (⊥ b)", "relative_intensity": 7, "raman_active": true, "kinetic_energy": "S 73%, Mg 25%"}, {"frequency_cm-1": 299, "symmetry": "A′ (⊥ b)", "relative_intensity": 2, "raman_active": true, "kinetic_energy": "S 83%"}, {"frequency_cm-1": 328, "symmetry": "A′ (⊥ b)", "relative_intensity": 6, "raman_active": true, "kinetic_energy": "S 89%"}, {"frequency_cm-1": 349, "symmetry": "A″ (∥ b)", "relative_intensity": 12, "raman_active": true, "kinetic_energy": "Mg 52%, S 47%"}, {"frequency_cm-1": 352, "symmetry": "A″ (∥ b)", "relative_intensity": 5, "raman_active": true, "kinetic_energy": "S 50%, Mg 48%"}, {"frequency_cm-1": 356, "symmetry": "A′ (⊥ b)", "relative_intensity": 15, "raman_active": true, "kinetic_energy": "S 64%, Mg 36%"}, {"frequency_cm-1": 362, "symmetry": "A′ (⊥ b)", "relative_intensity": 8, "raman_active": true, "kinetic_energy": "Mg 54%, S 46%"}, {"frequency_cm-1": 381, "symmetry": "A′ (⊥ b)", "relative_intensity": 3, "raman_active": true, "kinetic_energy": "Mg 56%, S 43%"}, {"frequency_cm-1": 382, "symmetry": "A′ (⊥ b)", "relative_intensity": 47, "raman_active": true, "kinetic_energy": "Mg 55%, S 44%"}, {"frequency_cm-1": 404, "symmetry": "A″ (∥ b)", "relative_intensity": 9, "raman_active": true, "kinetic_energy": "Be 79%, S 20%", "motion": "stretches Be–S"}, {"frequency_cm-1": 422, "symmetry": "A″ (∥ b)", "relative_intensity": 100, "raman_active": true, "kinetic_energy": "Be 80%, S 19%", "motion": "stretches Be–S"}, {"frequency_cm-1": 488, "symmetry": "A′ (⊥ b)", "relative_intensity": 67, "raman_active": true, "kinetic_energy": "Be 81%, S 19%", "motion": "stretches Be–S"}, {"frequency_cm-1": 524, "symmetry": "A′ (⊥ b)", "relative_intensity": 42, "raman_active": true, "kinetic_energy": "Be 88%", "motion": "stretches Be–S"}, {"frequency_cm-1": 541, "symmetry": "A′ (⊥ b)", "relative_intensity": 20, "raman_active": true, "kinetic_energy": "Be 90%", "motion": "stretches Be–S"}, {"frequency_cm-1": 550, "symmetry": "A′ (⊥ b)", "relative_intensity": 17, "raman_active": true, "kinetic_energy": "Be 91%", "motion": "stretches Be–S"}]}, "structure": {"cell": {"a": 12.232, "b": 3.672, "c": 6.567, "beta": 99.01}, "sites": [["Mg", "2a", 0, 0, 0], ["Mg", "2a", 0.2405, 0, 0.7218], ["Be", "2a", 0.4886, 0, 0.478], ["Be", "2a", 0.7478, 0, 0.2447], ["S", "2a", 0.2009, 0, 0.0758], ["S", "2a", 0.4408, 0, 0.772], ["S", "2a", 0.6644, 0, 0.5063], ["S", "2a", 0.9237, 0, 0.3229]], "relaxed_in": "r²SCAN", "starting_structure": "a calculated one from the Alexandria database"}, "ground_state": {"method": "r²SCAN", "program": "dft", "energy_above_hull_meV_per_atom": 82, "magnetic_order": "none"}, "notes_on_the_results": {"notes": ["The Born charges, as means over directions and each element's atoms, are 1.94 for Mg, 1.77 for Be and −1.86 for S. A line's dipole needn't follow from the mean Born charges, since their principal values run from −2.22 to −1.52 for S."]}, "run_times": {"this_property": ["r²SCAN DFPT Γ-point phonons, permittivity and Born charges with their ground state (8 atoms, 72 k-points, further k-points of its own for the field's response): 17 s on 16 vCPUs (AMD EPYC)."]}}